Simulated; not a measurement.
{"formula": "KAg2GeF8", "space_group": "P-1", "property": "band gap", "method": {"name": "HSE06, without phonons or spin–orbit coupling", "program": "dft", "known_error": "We have no test on such magnets, and in our tests on 44 magnetic insulators of 3d metals HSE06 missed the measured gap by 0.7 eV on average."}, "notes": ["Whether the gap is direct is judged in the zone of the magnetic cell, which is twice as large as the crystal's primitive cell and folds its bands.", "The remaining notes are on the crystal's structure and ground state.", "r²SCAN can choose the wrong magnetic order, or give one to a crystal that really has none."], "caution": "The crystal's structure or ground state is in some doubt; see the notes after the results.", "structure": {"cell": {"a": 4.656, "b": 5.2, "c": 7.311, "alpha": 86.8, "beta": 87.43, "gamma": 96.91}, "sites": [["K", "1a", 0, 0, 0], ["Ag", "2i", 0.4563, 0.497, 0.2451], ["Ge", "1b", 0, 0, 0.5], ["F", "2i", 0.1157, 0.7893, 0.6775], ["F", "2i", 0.1586, 0.8249, 0.3245], ["F", "2i", 0.3314, 0.2284, 0.5054], ["F", "2i", 0.5187, 0.2645, 1.0091]], "relaxed_in": "r²SCAN", "starting_structure": "a calculated one from the Alexandria database"}, "values": {"band_gap_eV": 1.39, "gap_type": "direct", "least_direct_gap_eV": 1.39, "sizes_of_the_largest_moments_within_atomic_spheres_μB": {"Ag": 0.3, "F": 0.17}}, "ground_state": {"method": "r²SCAN", "program": "dft", "energy_above_hull_meV_per_atom": 65, "band_gap_eV": 0.65, "magnetic_order": "antiferromagnetic", "kind_of_order_is_decided_in_this_method": false}, "notes_on_the_results": {"notes": ["The remaining notes are on the crystal's structure and ground state.", "The crystal's relaxation moved far from the starting structure.", "The magnetic order is undecided, since the lowest states are too close to rank with confidence.", "The gap depends on the order: in r²SCAN and on the same k-points, another state, with a net moment of 1.0 μB per formula unit, has a gap that is 0.28 eV narrower."]}, "run_times": {"this_property": ["HSE06 single point with band energies (24 atoms, 24 k-points, bands at 6 k-points, spin-polarised): 85 s on 16 vCPUs (Intel Xeon)."]}}